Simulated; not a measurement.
{"formula": "MgSeO4", "space_group": "Pnma", "property": "point defect", "of": {"defect": "N on O's site", "site": ["O", "4c", 0.1219, 0.25, 0.7941]}, "method": {"name": "HSE06 supercell at one k-point, with the atoms held where r²SCAN left them after a search in PBEsol, and corrected for its size", "program": "VASP 6.6.1, with our DFT code for the band gap and the permittivities, and pydefect 0.10.1 for the correction"}, "notes": ["Only the nearest neighbours are listed, so longer bonds may be left out.", "The remaining notes are on the crystal's structure and ground state.", "The gap in r²SCAN is typically 20 to 30% too narrow, by our tests."], "caution": "Some of these results are doubtful; see the notes after them.", "values": {"host_band_gap_eV": 5.63, "stable_charges": null, "transition_levels": [{"charges": "+3/+2", "above_valence_band_eV": 1.43, "below_conduction_band_eV": 4.19}, {"charges": "+2/0", "above_valence_band_eV": null, "below_conduction_band_eV": null}, {"charges": "0/-1", "above_valence_band_eV": 2.66, "below_conduction_band_eV": 2.97}]}, "structure": {"cell": {"a": 9.035, "b": 6.712, "c": 4.918}, "sites": [["Mg", "4a", 0, 0, 0], ["Se", "4c", 0.1808, 0.25, 0.4756], ["O", "4c", 0.1219, 0.25, 0.7941], ["O", "4c", 0.3644, 0.25, 0.4444], ["O", "8d", 0.1247, 0.0467, 0.3281]], "relaxed_in": "r²SCAN", "starting_structure": "a calculated one from the Materials Project"}, "ground_state": {"method": "r²SCAN", "program": "our DFT code", "energy_above_hull_meV_per_atom": 0, "magnetic_order": "none"}, "notes_on_the_results": {"notes": ["Charges from +3 to −1 were calculated, in a supercell of 96 atoms whose images lie 11.3 Å apart. There, at one mean-value k-point, away from Γ, VASP relaxed 20 defect structures with PBEsol, and then, with r²SCAN, the best at each charge that the defect held. A relaxation stops, often at its first step in the second functional, once it is predicted to gain under 4 meV more in the first or 8 meV in the second, and that gain is counted. One that runs out of steps may have up to 50 meV left. The size correction (after Kumagai and Oba) uses a static permittivity of 7.2 to 8.5 by axis. Of three sites it is on the one that is lowest at a charge of −1, by 0.00 and 0.30 eV in PBEsol. Its other charges were started only there, and on another site its levels may differ.", "VASP then ran HSE06 on five of the defect's structures and on the perfect cell, with the atoms held. Those are the states that were stable in r²SCAN or might become so, and the hybrid hasn't tested any other charge. The valence-band top is the perfect cell's highest level, moved by r²SCAN's step from its k-point to the true top, and the gap of 5.6 eV is HSE06's by our DFT code.", "The study in r²SCAN has these doubts. The closed shell at a charge of +1 came out unstable beside a stable open one, from whose structure it wasn't started. So a lower form or spin of it may have been missed, and its energy and levels aren't settled. The hybrid ran only on its structures, so a level beside a charge of +1 isn't settled here either.", "As the Fermi level rises through the gap, the defect's charge seems to go from +3 to +2, then 0, then −1. (+3/+2) lies 1.43 eV above the valence-band top and 4.19 eV below the conduction-band bottom. (+2/0) isn't settled, and came out 2.08 eV above the valence-band top and 3.55 eV below the conduction-band bottom. It takes more than one electron at once (negative U), and there the charge +1 lies 0.33 eV higher. (0/−1) lies 2.66 eV above the valence-band top and 2.97 eV below the conduction-band bottom.", "Counting from the valence-band top, the study from r²SCAN's energies, in the same gap, has (+3/+2) at 1.51 eV; (+2/0) at 2.07 eV; (0/−1) at 2.71 eV. Not all of that study's levels are settled.", "At a charge of −1, it has 1 Se at 1.64 Å and 2 Mg at 2.08 Å, where O had 1 Se at 1.65 Å and 2 Mg at 2.25 Å. At a charge of 0, with one unpaired electron and 91% of the atoms' spin on one N and one O, it has 1 O at 1.28 Å, where O had 1 Se at 1.65 Å (of which 1 Se is now 2.07 Å away), and lies 0.6 Å off the site, and one O atom has moved 1.7 Å towards the defect's site. At a charge of +2, with one unpaired electron and 92% of the atoms' spin on one N and one O, it has 1 O at 1.21 Å, where O had 1 Se at 1.65 Å (of which 1 Se is now 2.30 Å away), and lies 1.4 Å off the site, and one Se atom has moved 1.0 Å away from the defect's site. At a charge of +3, it has 1 O at 1.16 Å, where O had 1 Se at 1.65 Å (of which 1 Se is now 2.25 Å away), and lies 1.4 Å off the site, and one Se atom has moved 1.1 Å away from the defect's site.", "At a charge of +1, HSE06 leaves a force of 2.8 eV/Å, net of any in the perfect cell, on an atom of a localised state that misses being stable by 0.33 eV, so that state might gain up to some tenths of an eV by relaxing.", "HSE06 often makes so wide a gap too narrow, by a few tenths of an eV or, in the widest, by over 2 eV, so levels may lie further from one edge or both than is given, and one just inside the true gap may be missed.", "Another form of this crystal is 2 meV per atom lower, so this one may be unstable to a distortion that this supercell can't hold."], "on_the_method": {"known_error": "Only two deep acceptors' levels were checked, which were 0.06 and 0.13 eV deeper than measured."}}, "run_times": {"this_property": ["Our DFT code, r²SCAN single point (24 atoms, 36 k-points): 13 s on 4 vCPUs (AMD EPYC).", "Our DFT code, HSE06 single point with band energies (24 atoms, 16 k-points, bands at 2 k-points): 80 s on 16 vCPUs (AMD EPYC).", "Our DFT code, r²SCAN single point with band energies (24 atoms, 90 k-points, bands at 4 k-points): 21 s on 4 vCPUs (AMD EPYC).", "Our DFT code, r²SCAN DFPT Γ-point phonons, permittivity and Born charges with their ground state (24 atoms, 36 k-points, further k-points of its own for the field's response): 57 s on 16 vCPUs (AMD EPYC).", "pydefect, finite-size charge corrections, 26 runs: 2 to 5 s each on 4 vCPUs, summing to 78 s.", "Its runs, timed or not, include those on the perfect crystal, and the semilocal search for the defect's structures."]}}